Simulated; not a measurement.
{"formula": "LuH2", "space_group": "Fm-3m", "property": "relaxed structure and ground state", "method": {"name": "LAK", "program": "VASP 6.6.1", "in_general": "The crystal is relaxed with density functional theory in VASP, a plane-wave PAW code, using LAK, a meta-GGA functional, with spin. DFT starts from a learned potential's guess (PET-MAD or PET-OMat) where that lies near the starting structure, and from the starting structure too where the guess goes far. A few collinear magnetic orders are tried wherever a moment survives, and the relaxation keeps the starting symmetry unless such an order lowers it. All this is at 0 K, for perfectly ordered crystals, without zero-point energy, spin–orbit coupling, a Hubbard U or long-range dispersion forces. VASP gives the energies, forces and stresses, and our own optimiser moves the atoms and the cell, with the stress corrected for the finite cutoff."}, "structure": {"cell": {"a": 5.043}, "sites": [["Lu", "4a", 0, 0, 0], ["H", "8c", 0.25, 0.25, 0.25]], "relaxed_in": "LAK", "starting_structure": "a measured one from the Crystallography Open Database", "before_relaxation": {"space_group": "Fm-3m", "cell": {"a": 5.033}, "sites": [["Lu", "4a", 0, 0, 0], ["H", "8c", 0.25, 0.25, 0.25]]}}, "values": {"volume_Å3_per_atom": 10.69, "density_g_per_cm3": 9.16, "formation_energy_eV_per_atom": -0.713, "band_gap_eV": 0.0, "magnetic_order": "none"}, "measured": ["Measured at an unlisted temperature: a = 5.033 Å (Wyckoff, Crystal Structures, volume 1, 1963; COD 9009021). The relaxed volume is 0.6% larger."], "notes_on_the_results": {"notes": ["Relaxed LuH₂: space group Fm-3m, 3 atoms in the primitive cell, 10.69 Å³ per atom, 9.16 g/cm³", "Neighbours: Lu has 8 H at 2.18 Å and 12 Lu at 3.57 Å [LuH₈ cube]. H has 4 Lu at 2.18 Å.", "Formation energy: −0.713 eV per atom, from hcp Lu (space group P6_3/mmc, ferromagnetic in LAK, unlike the real metal) and H₂ molecules.", "Magnetism: no moments. No lower state came from starting with parallel spins.", "Band gap (LAK): none, so it is a metal. The density of states at the Fermi level, averaged over about 0.1 eV, is 0.18 per eV per atom."]}, "run_times": {"this_calculation": ["VASP, LAK single point, 3 runs (3 atoms, light settings): from 26 s (9×9×9 k-mesh) to 51 s (9×9×9 k-mesh, spin-polarised) on 4 vCPUs (AMD EPYC), summing to 1.9 min.", "The learned potential PET-OMat, finite-difference Hessian to precondition DFT's relaxation, 2 runs (3 atoms): 6 s each on 4 vCPUs (Intel Xeon).", "VASP, LAK relaxation, 2 runs (3 atoms, 3 steps): 96 s (9×9×9 k-mesh) and 3.1 min (15×15×15 k-mesh) on 4 vCPUs (AMD EPYC).", "VASP, LAK single point with band energies (3 atoms, 11×11×11 k-mesh, bands at 132 k-points): 91 s on 4 vCPUs (AMD EPYC).", "Together these used 33 vCPU-minutes."]}}